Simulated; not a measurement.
{"property": "how strain changes a point defect's energies", "host": "fcc Al", "formula": "Al", "defect": "Ru on a site of Al", "symbol": "Ru_Al", "method": "Plane-wave PAW DFT, in a supercell of 108 sites with 8×8×8 k-points, Methfessel–Paxton smearing of 0.2 eV and the defect's own symmetry, at 0 K and without vibrations, dispersion or spin–orbit coupling. It started on that site and was rattled and relaxed, and no other site was searched. PBEsol relaxed the atoms to 0.005 eV/Å without strain, and to 0.01 at each strain of the series. r²SCAN and RPBE each moved the atoms again, without strain. Each method has its own lattice and elastic constants, and its cutoff's middle is 390 eV in PBEsol, 450 eV in r²SCAN and 390 eV in RPBE. Each relaxed cell was searched for lower electronic states of that symmetry. A strained one starts from the unstrained structure and magnetic order, so another form may come lower under strain. Dipoles come from the stress less the perfect supercell's, averaged over the defect's own symmetry.", "known_error": "On about 4×4×4 k-points the main method (PBEsol, or RPBE in Fe, Co and Ni) missed 63 measured volumes of solutes and vacancies in elemental metals by just over 25% of their mean size on average, with every clear sign right, which narrowly fails a mark that was set beforehand. It was worst in iron and for both vacancies that were checked, whose contractions came out about twice the measured ones. No compound was checked. The series' departures from straight lines depend on the k-mesh, and are unsure.", "definitions": "Strain and stress are positive in tension. The conventional cell's a lies along x and its b in the plane of x and y, and tensors are listed as xx, yy, zz, yz, xz and xy. The elastic dipole is minus the formation energy's slope in the strain, with the atoms' chemical potentials fixed. The relaxation volume is that energy's slope in the pressure, where 1 Å³ is 6.24 meV/GPa. It's the crystal's change of volume at a fixed number of sites. An atom's listed neighbours are only its nearest, and may leave out bonds that are over about a tenth longer. Under biaxial strain the crystal is a film on the named plane with a free face, and under uniaxial stress a bar along the named direction with free sides, both by linear elasticity.", "notes": [], "host_crystal": {"space_group": "Fm-3m", "a_b_c_Å": {"PBEsol": [4.015, 4.015, 4.015], "r²SCAN": [3.994, 3.994, 3.994], "RPBE": [4.065, 4.065, 4.065]}, "volume_per_atom_Å3": {"PBEsol": 16.18, "r²SCAN": 15.93, "RPBE": 16.8}, "bulk_modulus_GPa": {"PBEsol": 82, "r²SCAN": 92, "RPBE": 76}, "elastic_constants_in_PBEsol_GPa": {"C11": 118, "C12": 64, "C44": 36}}, "structure_in_PBEsol": {"point_group_within_0.04_Å": "m-3m", "in_words": "One Ru has 12 Al at 2.76 Å, and lies on a site of Al, which in the perfect crystal has 12 neighbours at a mean 2.84 Å.", "nearest_atoms_Å": ["Ru 0.00 0.00 0.00", "Al 1.95 1.95 0.00", "Al 1.95 0.00 1.95", "Al 1.95 0.00 -1.95", "Al -1.95 1.95 0.00", "Al -1.95 -1.95 0.00", "Al 0.00 -1.95 -1.95", "Al -1.95 0.00 1.95", "Al 0.00 1.95 1.95", "Al 0.00 -1.95 1.95", "Al 1.95 -1.95 0.00", "Al -1.95 0.00 -1.95", "Al 0.00 1.95 -1.95"]}, "Bader_charges_and_volumes_in_PBEsol": "Ru -2.58 e and 26.5 Å³", "elastic_dipole_eV": {"PBEsol": [-5.2, -5.2, -5.2, 0.0, 0.0, 0.0], "r²SCAN": [-4.5, -4.5, -4.5, 0.0, 0.0, 0.0], "RPBE": [-4.9, -4.9, -4.9, 0.0, 0.0, 0.0]}, "relaxation_volume_Å3": {"PBEsol": -10.2, "r²SCAN": -7.8, "RPBE": -10.5}, "slopes_of_the_formation_energy": {"meV_per_%_of_biaxial_strain": {"(1 1 1)": {"PBEsol": 58, "r²SCAN": 53, "RPBE": 53}}, "meV_per_%_of_strain_under_uniaxial_stress": {"[1 0 0]": {"PBEsol": 16, "r²SCAN": 15, "RPBE": 15}}}, "agreement_of_the_methods": "Each of the defect's volumes and slopes has 3 methods. Of the 3 that aren't close to zero, they agree on every sign, and their range is a median 9% of the largest size.", "series_in_PBEsol": {"hydrostatic_pressure": {"volume_change_%": [-1.5, 0.0, 1.5], "pressure_GPa": [1.28, 0.0, -1.19], "defect": {"change_in_formation_energy_meV": [-78, 0, 79], "mean_distance_from_Ru_to_its_12_nearest_Al_Å": [2.746, 2.756, 2.765]}}, "biaxial_strain_on_(1 1 1)": {"strain_%": [-2.0, -1.0, 0.0, 1.0, 2.0], "stress_GPa": [-3.16, -1.48, 0.0, 1.28, 2.36], "volume_change_per_unit_strain": 1.12, "defect": {"change_in_formation_energy_meV": [-103, -55, 0, 61, 115], "mean_distance_from_Ru_to_its_12_nearest_Al_Å": [2.74, 2.749, 2.756, 2.762, 2.771]}}, "uniaxial_stress_along_[1 0 0]": {"strain_%": [-1.0, 0.0, 1.0], "stress_GPa": [-0.74, 0.0, 0.73], "volume_change_per_unit_strain": 0.3, "defect": {"change_in_formation_energy_meV": [-12, 0, 22], "mean_distance_from_Ru_to_its_12_nearest_Al_Å": [2.754, 2.756, 2.757]}}}, "run_times": ["PBEsol relaxation, in the DFT code (108 atoms): 21 s on 16 vCPUs (AMD EPYC).", "PBEsol relaxation and search for lower states of the perfect supercell, in the DFT code (108 atoms): 41 s on 16 vCPUs (AMD EPYC).", "PBEsol relaxation and search for lower states, in the DFT code (108 atoms): 226 s on 16 vCPUs (AMD EPYC).", "PBEsol relaxations and searches for lower states under strain of the perfect supercell, in the DFT code, 3 runs (108 atoms): 75 to 304 s each on 16 vCPUs (AMD EPYC).", "PBEsol relaxations and searches for lower states under strain, in the DFT code, 3 runs (108 atoms): 167 to 1,405 s each on 16 vCPUs (AMD EPYC, Intel Xeon).", "r²SCAN relaxation and search for lower states of the perfect supercell, in the DFT code (108 atoms): 57 s on 16 vCPUs (AMD EPYC).", "r²SCAN relaxation and search for lower states, in the DFT code (108 atoms): 328 s on 16 vCPUs (Intel Xeon).", "RPBE relaxation and search for lower states of the perfect supercell, in the DFT code (108 atoms): 39 s on 16 vCPUs (AMD EPYC).", "RPBE relaxation and search for lower states, in the DFT code (108 atoms): 102 s on 16 vCPUs (AMD EPYC)."]}